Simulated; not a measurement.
{"formula": "FrMnBr3", "space_group": "P6_3/mmc", "property": "effective masses", "method": {"name": "r²SCAN+U+rVV10 without spin–orbit coupling or phonons, as the bare bands' conductivity masses, averaged over each edge's carriers at 300 K", "program": "The DFT code and BoltzTraP2 26.3.1"}, "notes": ["A carrier's mass is the harmonic mean over directions.", "The distance to the next band is the least at one k-point, among the states within 0.1 eV of the edge.", "Spin–orbit coupling on its heavy atoms can change the masses markedly.", "The moments are held in their order, which a real crystal may have lost at 300 K. Another order, even of nearly the same energy, can halve or double a heavy mass.", "These masses can depend strongly on the U, and with the same U two codes differed by a quarter in one of our tests. Real carriers in such a crystal may hop as small polarons, which are left out.", "Coordinates of k are in the reciprocal axes of the conventional cell.", "The remaining notes are on the crystal's structure and ground state.", "Nearly all the compounds of Fr from which the hull is built are copies of like elements' compounds, so a missing competing phase is likelier than usual.", "In our tests on five chlorides and bromides, the gap in r²SCAN with a U was up to 1.5 eV too narrow.", "With spin–orbit coupling a gap in r²SCAN+U+rVV10 is usually too narrow, so it needn't be nearer the real one than the gap without.", "r²SCAN+U+rVV10 can choose the wrong magnetic order, or give one to a crystal that really has none."], "caution": "Some of these results are doubtful; see the notes after them.", "structure": {"cell": {"a": 7.649, "c": 6.497}, "sites": [["Fr", "2c", "1/3", "2/3", 0.25], ["Mn", "2a", 0, 0, 0], ["Br", "6h", 0.8378, 0.6756, 0.25]], "relaxed_in": "r²SCAN+U+rVV10 (U = 1.7 eV on Mn)", "starting_structure": "a guess, made by putting other elements into another crystal's structure, with its cell estimated from like compounds, by learned potentials and a fit to DFT's volumes"}, "values": {"electron_mass_mₑ": 1.9, "electron_masses_by_direction_mₑ": {"in the ab plane": 1.4, "along c": 11}, "electron_density_of_states_mass_mₑ": 1.6, "effective_density_of_conduction_states_at_300_K_per_cm3": 5e+19, "conduction_bottom_at": "Γ", "distance_to_the_next_conduction_band_of_its_spin_eV": 0.16, "hole_mass_mₑ": 4.4, "hole_masses_by_direction_mₑ": {"in the ab plane": 3.2, "along c": 24}, "hole_density_of_states_mass_mₑ": 17, "effective_density_of_valence_states_at_300_K_per_cm3": 1.7e+21, "valence_top_at": "near k = (0.11, 0, 0.24)", "distance_to_the_next_valence_band_of_its_spin_eV": 0.0}, "ground_state": {"method": "r²SCAN+U+rVV10", "program": "dft", "energy_above_hull_meV_per_atom": 0, "magnetic_order": "antiferromagnetic"}, "notes_on_the_results": {"on_the_method": {"known_error": "We have no test on magnets or on bands as narrow as its holes', whose masses depend strongly on the functional and the U, and whose real carriers often hop as small polarons."}}, "run_times": {"this_property": ["r²SCAN+U+rVV10 single point with band energies, 6 runs (10 atoms, 150 k-points, spin-polarised): from 28 s (bands at 1 k-point) to 2.8 min (bands at 320 k-points) on 16 vCPUs (Intel Xeon), summing to 7.8 min.", "BoltzTraP2, band interpolation and Boltzmann transport (10 atoms, 14 bands, 424 irreducible k-points): 7 s on 4 vCPUs (Intel Xeon).", "Together these used 2.1 vCPU-hours."]}}